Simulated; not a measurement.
{"formula": "Ba2BiCoO6", "space_group": "I4/mmm", "property": "core-level binding energy in X-ray photoemission", "of": {"line": "Bi 4f7/2"}, "method": {"name": "r²SCAN+U (U = 2.3 eV on Co) without the valence electrons' spin–orbit coupling, with a core electron taken out of one atom in a supercell of 60 atoms, and the valence electrons relaxed (ΔSCF)", "program": "dft", "known_error": "We have set no line with a U against a measurement. Without one, r²SCAN's own energies in crystals with a gap were usually too high, by up to 1.3 eV for a 1s line and 3.8 for others."}, "notes": ["The spins were started in the crystal's antiferromagnetic order.", "Counted from the valence band's top, an energy tells as much of that top as of the atom's charge, and a spectrum that is counted from the Fermi level would lie higher.", "The energies are the calculation's own, with no measured line to set their scale. In the supercell, the DFT code's search for a lower state of the electrons was off. Satellites, vibrations and surfaces are left out.", "The remaining notes are on the crystal's structure and ground state.", "In our tests on oxides, the gap in r²SCAN with a U missed measured ones by 0.5 eV on average, and was about as often too wide as too narrow.", "r²SCAN+U can choose the wrong magnetic order, or give one to a crystal that really has none."], "caution": "The crystal's structure or ground state is in some doubt; see the notes after the results.", "values": {"binding_energy_from_the_valence_band_top_eV": 156.87, "counted_from": "the valence band's top"}, "structure": {"cell": {"a": 5.92, "c": 8.066}, "sites": [["Ba", "4d", 0, 0.5, 0.25], ["Bi", "2a", 0, 0, 0], ["Co", "2b", 0, 0, 0.5], ["O", "4e", 0, 0, 0.2686], ["O", "8h", 0.249, 0.249, 0]], "relaxed_in": "r²SCAN+U (U = 2.3 eV on Co)", "starting_structure": "a calculated one from the Alexandria database"}, "ground_state": {"method": "r²SCAN+U", "program": "dft", "energy_above_hull_meV_per_atom": 15, "magnetic_order": "antiferromagnetic", "kind_of_order_is_decided_in_this_method": false}, "notes_on_the_results": {"notes": ["The same calculation in plain r²SCAN gives 157.10 eV.", "The hole leaves the supercell charged. The DFT code adds 0.20 eV for its periodic images, with the electrons' permittivity of 9.5 to 10.5 that it gives in PBEsol+U.", "The remaining notes are on the crystal's structure and ground state.", "The crystal's relaxation began in space group I4/m with 10 atoms in the primitive cell, and ended within 0.03 Å of the higher symmetry of space group I4/mmm.", "In its magnetic order, a distortion strains the crystal by up to 0.2%, which is averaged out in the structure that is given."]}, "run_times": {"this_property": ["r²SCAN+U single point (20 atoms, 30 k-points, spin-polarised): 28 s on 4 vCPUs (Intel Xeon).", "PBEsol+U DFPT permittivity and Born charges with their ground state (20 atoms, 108 k-points, further k-points of its own for the field's response, spin-polarised): 6.0 min on 16 vCPUs (Intel Xeon).", "pydefect, image-charge correction: 2 s on 4 vCPUs (AMD EPYC).", "r²SCAN+U ΔSCF core-level binding energy from a ground state and a core-hole run (60 atoms, 10 k-points, spin-polarised): 1.9 min on 16 vCPUs (Intel Xeon).", "r²SCAN single point (20 atoms, 30 k-points, spin-polarised): 2.2 min on 4 vCPUs (Intel Xeon).", "r²SCAN ΔSCF core-level binding energy from a ground state and a core-hole run (60 atoms, 10 k-points, spin-polarised): 1.8 min on 16 vCPUs (AMD EPYC).", "Together these used 2.8 vCPU-hours."]}}